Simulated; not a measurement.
{"material": "amorphous SiO₂/largely crystalline HfO₂ with an oxide layer of 50% Ba and 50% Bi", "family": "dipole layers between amorphous silica and largely crystalline hafnia", "design": {"dopant": "Ba", "codopant": "Bi", "share": 50}, "added_cations_1e14_per_cm2": {"Ba": 3.63, "Bi": 3.63}, "method": "Learned potentials made this structure. NEP89 quenched the two films, and PET-MAD relaxed them, and then, with every mass set to 25 u, melted the middle of the stack at 5000 K, held it at 3200 K for 4.5 ps, cooled it to 1400 K in 9 ps and then to 100 K, and relaxed it. r²SCAN at 500 eV (PAW, Γ point, dipole correction) then relaxed it for up to 12 steps, towards 0.12 eV/Å. Atoms tagged 0 stayed where the potentials put them, and those tagged 2 moved as one body. The undoped stacks' and crystalline oxides' values were calculated beforehand in the DFT code, with the same PAW files. A threshold shift is the vacuum step of a blank, which is the same stack with a layer of HfO₂, less this stack's.", "check_against_measurements": "This method missed its check: for six elements, differences between mean shifts were 0.32 V off, where 0.25 was allowed and predicting no change gives 0.44. That supports a large change's direction, and not its size. The other quantities are unchecked. No measured shift was compared for Ba. No measured shift was compared for Bi.", "limits": "There is no silicon channel, gate metal or fixed charge, and the layer was put at the interface by hand. The potentials have no explicit long-range electrostatics. PET-MAD's energies favour large dipoles more than r²SCAN's do, so it probably exaggerates differences between layers. The slab's free faces can set its gap. The melt's height is fixed by an assumed volume for each oxide, which the added thickness mostly repeats.", "note": "This is one small glass. Its step scatters from glass to glass by 0.6 to 1.2 V, depending on the layer, so only the mean of many is a prediction. A state's shares are as the DFT code divides it among the atoms, and another division would give other shares.", "zero_of_the_shifts": "The blank only adds HfO₂ to HfO₂, which should shift nothing, yet its vacuum step lies 0.26 ± 0.05 V from that of the stack with no layer, for an unknown cause. So the zero of these shifts is unsure by about that much, and those from the blank were mostly more negative than the measured ones.", "threshold_shift_of_all_cells_V": {"mean": -1.156, "standard_error": 0.077, "cells": 127, "mean_from_the_stack_with_no_layer": -0.893}, "r2SCAN": {"vacuum_step_hafnia_less_silica_eV": -0.732, "slab_gap_eV": 4.206, "highest_filled_state_shares": {"O": 0.95, "Si": 0.0, "Hf": 0.04, "Bi": 0.0, "Ba": 0.0}, "lowest_empty_state_shares": {"O": 0.46, "Si": 0.03, "Hf": 0.02, "Bi": 0.46, "Ba": 0.04}, "threshold_shift_V": -0.558, "largest_force_left_eV_per_angstrom": 0.058, "dopants": {"Ba": {"effective_coordination_number": 6.52, "oxygen_bond_angstrom": 2.765, "share_of_its_oxygens_on_Si": 0.5, "share_of_its_oxygens_on_Hf": 0.5}, "Bi": {"effective_coordination_number": 3.89, "oxygen_bond_angstrom": 2.215, "share_of_its_oxygens_on_Si": 0.6, "share_of_its_oxygens_on_Hf": 0.33}}, "Si_O_Si_bridges": 42, "oxygens_on_one_Si": 12, "O_O_bonds": 0}, "structure_from_the_learned_potentials": {"cell_angstrom": [10.5, 10.5, 30.0], "elements": "O Si O Si O O O Si Si Si Si O O O O O O O Si O O O O O O O O Si Si O O O Si Si Si Si O O O O O Si O Si Si O O Si O O O Si Si Si O O Si O O O O O O O O O O Si Si O O Si O O O Hf Hf O O O O Hf Hf O O Hf O O O Hf Hf O Hf O O O O O O Hf Hf Hf O Hf Hf O O O O O O O O O Hf Hf Hf O O O O Hf Hf O O O Hf O O Hf O Hf Hf O Hf O O O O Hf O O O O O O O Bi Ba O Ba O Ba Ba O Bi O Bi O O O Bi", "tags": "000111001000100001110011001000101100001100001110000111111100111110111110122111221122221221111121112222111211111111122221222222111121212122122222111111111111111111", "positions_angstrom": [[5.39, 8.342, 6.073], [2.246, 3.444, 6.157], [2.34, 6.485, 8.141], [3.763, 7.942, 11.269], [8.996, 5.673, 10.568], [7.02, 8.52, 14.955], [1.194, 2.421, 5.439], [0.856, 8.887, 6.655], [7.645, 4.918, 10.252], [4.861, 2.137, 6.771], [2.404, 6.354, 6.512], [0.125, 1.775, 7.764], [7.614, 0.102, 10.704], [1.341, 10.381, 6.218], [5.27, 7.155, 8.388], [6.27, 3.005, 6.783], [5.158, 4.375, 8.632], [3.34, 3.322, 10.419], [2.532, 2.125, 11.18], [6.78, 1.801, 12.884], [3.773, 2.955, 5.864], [7.704, 4.504, 8.667], [5.86, 6.744, 13.267], [4.196, 4.412, 15.804], [3.962, 6.274, 6.143], [1.108, 8.76, 8.253], [2.591, 8.15, 10.202], [6.443, 4.4, 7.636], [5.823, 9.786, 6.687], [7.312, 9.922, 6.098], [9.833, 9.304, 10.577], [1.628, 7.661, 5.917], [2.668, 3.989, 15.633], [6.342, 2.954, 11.885], [0.986, 2.712, 8.744], [5.941, 8.342, 9.244], [6.418, 5.698, 6.644], [5.719, 9.681, 8.315], [5.675, 2.435, 10.502], [3.394, 8.808, 12.564], [4.353, 1.982, 8.322], [0.433, 1.247, 6.261], [5.031, 0.62, 6.213], [8.786, 10.09, 6.65], [2.916, 10.321, 12.997], [5.176, 8.514, 10.664], [3.975, 6.354, 11.605], [1.553, 7.498, 9.154], [9.752, 8.802, 6.387], [9.444, 0.815, 5.799], [1.853, 4.984, 5.822], [0.963, 3.882, 13.269], [0.007, 5.164, 10.477], [5.415, 5.755, 12.077], [1.313, 10.371, 13.221], [1.772, 2.701, 12.461], [7.282, 7.227, 13.975], [7.724, 3.621, 11.26], [0.121, 3.906, 9.391], [8.699, 10.322, 8.266], [7.548, 8.247, 9.476], [6.394, 5.804, 10.755], [7.823, 0.37, 17.107], [0.637, 6.551, 10.018], [1.418, 1.763, 10.012], [2.088, 3.343, 7.756], [0.504, 4.801, 11.966], [8.465, 9.599, 9.737], [4.626, 3.075, 9.461], [5.438, 4.175, 12.51], [7.745, 5.946, 14.82], [5.295, 6.881, 6.787], [6.032, 7.469, 20.934], [7.725, 0.513, 24.557], [7.397, 9.263, 22.743], [7.393, 7.396, 19.338], [7.358, 0.522, 19.074], [0.819, 7.545, 20.902], [10.166, 0.518, 24.506], [4.868, 9.269, 22.547], [3.316, 5.536, 18.658], [2.013, 4.085, 18.984], [1.034, 4.013, 23.032], [2.474, 4.012, 24.559], [4.915, 7.517, 24.505], [8.87, 5.763, 24.132], [9.986, 8.832, 15.857], [7.725, 4.013, 24.561], [2.147, 2.263, 22.744], [10.033, 2.125, 20.436], [8.247, 8.957, 16.621], [5.902, 5.839, 18.86], [7.03, 3.945, 19.041], [6.054, 0.554, 20.908], [2.475, 0.512, 24.558], [8.463, 2.57, 19.275], [8.66, 9.037, 18.749], [3.248, 2.39, 18.719], [7.397, 2.264, 22.745], [3.619, 5.762, 24.133], [3.62, 9.261, 24.132], [6.284, 4.014, 23.033], [6.134, 9.245, 18.942], [10.118, 5.934, 20.459], [10.064, 9.222, 20.35], [2.147, 9.263, 22.744], [3.624, 7.727, 20.049], [8.834, 7.564, 20.724], [7.699, 7.113, 17.332], [8.389, 5.404, 19.513], [5.946, 2.118, 18.852], [5.969, 3.964, 20.816], [0.556, 5.661, 18.739], [0.854, 9.521, 18.833], [4.587, 2.273, 20.362], [1.034, 0.513, 23.033], [8.871, 2.263, 24.134], [10.166, 4.018, 24.502], [10.12, 2.27, 22.548], [0.687, 2.194, 18.772], [7.725, 7.513, 24.558], [1.035, 7.513, 23.03], [8.87, 9.263, 24.133], [2.474, 7.511, 24.556], [10.119, 9.272, 22.547], [10.118, 5.772, 22.547], [4.45, 5.839, 20.304], [0.862, 0.57, 20.892], [8.842, 0.412, 20.486], [4.829, 9.238, 20.474], [2.147, 5.762, 22.744], [2.026, 0.66, 18.985], [6.284, 7.513, 23.032], [0.551, 3.999, 20.805], [6.284, 0.512, 23.032], [7.1, 4.189, 17.04], [7.397, 5.762, 22.746], [10.166, 7.518, 24.503], [3.57, 0.346, 20.247], [3.62, 2.262, 24.134], [4.869, 2.269, 22.55], [4.915, 4.017, 24.505], [4.916, 0.514, 24.504], [4.868, 5.772, 22.549], [2.682, 0.046, 17.13], [2.563, 2.358, 15.395], [10.24, 3.179, 14.007], [6.892, 10.123, 12.702], [0.287, 0.82, 15.538], [1.94, 4.681, 14.285], [9.56, 5.048, 16.467], [1.677, 4.29, 16.873], [9.598, 1.752, 11.725], [2.088, 7.585, 17.836], [8.954, 10.349, 13.288], [4.124, 1.177, 16.1], [8.15, 7.788, 12.716], [10.138, 8.692, 12.65], [3.857, 0.163, 14.258], [3.315, 0.813, 11.694], [3.391, 4.022, 20.649], [5.933, 5.766, 16.411]]}, "structure_after_r2SCAN": {"cell_angstrom": [10.5, 10.5, 30.0], "elements": "O Si O Si O O O Si Si Si Si O O O O O O O Si O O O O O O O O Si Si O O O Si Si Si Si O O O O O Si O Si Si O O Si O O O Si Si Si O O Si O O O O O O O O O O Si Si O O Si O O O Hf Hf O O O O Hf Hf O O Hf O O O Hf Hf O Hf O O O O O O Hf Hf Hf O Hf Hf O O O O O O O O O Hf Hf Hf O O O O Hf Hf O O O Hf O O Hf O Hf Hf O Hf O O O O Hf O O O O O O O Bi Ba O Ba O Ba Ba O Bi O Bi O O O Bi", "tags": "000111001000100001110011001000101100001100001110000111111100111110111110122111221122221221111121112222111211111111122221222222111121212122122222111111111111111111", "positions_angstrom": [[5.39, 8.342, 6.073], [2.246, 3.444, 6.157], [2.34, 6.485, 8.141], [3.747, 7.896, 11.219], [9.003, 5.685, 10.556], [6.922, 8.435, 14.796], [1.194, 2.421, 5.439], [0.856, 8.887, 6.655], [7.66, 4.921, 10.247], [4.861, 2.137, 6.771], [2.404, 6.354, 6.512], [0.125, 1.775, 7.764], [7.553, 0.109, 10.659], [1.341, 10.381, 6.218], [5.27, 7.155, 8.388], [6.27, 3.005, 6.783], [5.158, 4.375, 8.632], [3.352, 3.258, 10.424], [2.536, 2.023, 11.114], [6.784, 1.833, 12.889], [3.773, 2.955, 5.864], [7.704, 4.504, 8.667], [5.748, 6.761, 13.131], [4.36, 4.136, 15.596], [3.962, 6.274, 6.143], [1.108, 8.76, 8.253], [2.618, 8.181, 10.135], [6.443, 4.4, 7.636], [5.823, 9.786, 6.687], [7.312, 9.922, 6.098], [9.82, 9.393, 10.609], [1.628, 7.661, 5.917], [2.816, 3.804, 15.364], [6.358, 2.963, 11.872], [0.986, 2.712, 8.744], [5.941, 8.342, 9.244], [6.418, 5.698, 6.644], [5.719, 9.681, 8.315], [5.718, 2.436, 10.475], [3.317, 8.681, 12.542], [4.353, 1.982, 8.322], [0.433, 1.247, 6.261], [5.031, 0.62, 6.213], [8.786, 10.09, 6.65], [2.955, 10.231, 12.957], [5.174, 8.489, 10.667], [3.917, 6.285, 11.458], [1.553, 7.498, 9.154], [9.752, 8.802, 6.387], [9.444, 0.815, 5.799], [1.853, 4.984, 5.822], [1.034, 3.829, 13.157], [0.01, 5.174, 10.461], [5.351, 5.722, 11.968], [1.379, 10.33, 13.304], [1.685, 2.572, 12.346], [7.217, 7.21, 13.739], [7.742, 3.636, 11.262], [0.121, 3.906, 9.391], [8.699, 10.322, 8.266], [7.549, 8.247, 9.456], [6.387, 5.793, 10.702], [7.992, 0.258, 16.739], [0.647, 6.56, 10.025], [1.44, 1.701, 9.935], [2.088, 3.343, 7.756], [0.534, 4.789, 11.926], [8.471, 9.599, 9.748], [4.642, 3.064, 9.462], [5.408, 4.168, 12.456], [7.78, 5.887, 14.434], [5.295, 6.881, 6.787], [6.131, 7.313, 20.518], [7.822, 0.352, 24.144], [7.494, 9.102, 22.331], [7.501, 7.229, 18.95], [7.461, 0.383, 18.712], [0.919, 7.389, 20.488], [10.262, 0.357, 24.094], [4.965, 9.108, 22.135], [3.418, 5.38, 18.283], [2.102, 3.941, 18.617], [1.131, 3.852, 22.62], [2.571, 3.851, 24.146], [5.012, 7.357, 24.093], [8.967, 5.602, 23.72], [9.948, 8.656, 15.253], [7.822, 3.852, 24.149], [2.244, 2.102, 22.332], [10.133, 1.96, 20.028], [8.306, 8.83, 16.27], [5.997, 5.679, 18.45], [7.132, 3.784, 18.628], [6.176, 0.396, 20.492], [2.572, 0.351, 24.146], [8.555, 2.412, 18.892], [8.757, 8.872, 18.36], [3.332, 2.225, 18.341], [7.494, 2.104, 22.333], [3.716, 5.602, 23.721], [3.717, 9.101, 23.72], [6.381, 3.854, 22.621], [6.237, 9.101, 18.513], [10.215, 5.776, 20.054], [10.169, 9.05, 19.947], [2.244, 9.102, 22.332], [3.737, 7.583, 19.634], [8.933, 7.401, 20.33], [7.816, 6.954, 16.949], [8.487, 5.24, 19.113], [6.035, 1.966, 18.445], [6.067, 3.816, 20.4], [0.669, 5.546, 18.346], [0.929, 9.363, 18.402], [4.684, 2.125, 19.971], [1.13, 0.352, 22.621], [8.968, 2.103, 23.722], [10.262, 3.858, 24.09], [10.216, 2.109, 22.136], [0.768, 1.996, 18.348], [7.822, 7.352, 24.146], [1.132, 7.352, 22.618], [8.967, 9.102, 23.72], [2.571, 7.351, 24.144], [10.216, 9.111, 22.134], [10.215, 5.611, 22.135], [4.554, 5.682, 19.916], [0.964, 0.403, 20.484], [8.954, 0.251, 20.087], [4.938, 9.082, 20.062], [2.244, 5.601, 22.332], [2.132, 0.481, 18.635], [6.381, 7.352, 22.62], [0.652, 3.835, 20.383], [6.381, 0.352, 22.62], [7.207, 4.044, 16.634], [7.494, 5.601, 22.334], [10.263, 7.357, 24.091], [3.685, 0.196, 19.888], [3.717, 2.101, 23.722], [4.966, 2.108, 22.138], [5.012, 3.856, 24.093], [5.012, 0.354, 24.092], [4.965, 5.611, 22.136], [2.862, -0.158, 16.842], [2.668, 2.185, 15.12], [10.327, 3.232, 14.006], [6.849, 10.146, 12.652], [0.244, 0.9, 15.472], [2.172, 4.579, 14.029], [9.627, 4.983, 16.084], [1.778, 4.126, 16.55], [9.585, 1.678, 11.617], [2.266, 7.454, 17.423], [8.915, 10.42, 13.291], [4.276, 1.091, 15.908], [8.05, 7.906, 12.538], [10.109, 8.712, 12.837], [4.079, 0.052, 14.067], [3.294, 0.701, 11.618], [3.491, 3.865, 20.266], [5.992, 5.611, 16.075]]}, "run_times": ["melt and quench of 2 cells with the learned potential PET-MAD, 64 runs (162 atoms): 2,281 to 5,493 s each on 4 vCPUs (AMD EPYC, Intel Xeon).", "r²SCAN relaxation, 128 runs (162 atoms): 98 to 1,058 s each on 16 vCPUs (AMD EPYC, Intel Xeon).", "HSE06 single point, 4 runs (162 atoms): 398 to 1,083 s each on 16 vCPUs (AMD EPYC, Intel Xeon)."]}